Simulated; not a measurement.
{"title": "The residual resistivity of Ta (bcc) with F between the sites, 3.0 for each 100 of all its sites", "composition, at.%": {"Ta": 97.1, "F": 2.9}, "the perfect crystal": "Ta (bcc), Im-3m (229)", "series": ["The residual resistivity of Ta (bcc) with F between the sites", "The residual resistivity of Ta (bcc) with defects, about 3 for each 100 of all the crystal's sites", "The residual resistivity of conductors with F between the sites, about 3 for each 100 of all the crystal's sites"], "method": "The Kubo–Greenwood formula, summed by our own script on the levels and velocities of plane-wave PAW DFT in VASP 6.6.1, in r²SCAN, PBEsol and LDA, all on structures that PBEsol relaxed at 520 eV on 2×2×2 k-points. Each method has one self-consistent run on each cell, on 8 other inequivalent k-points, at 400 eV, with a Gaussian smearing of 0.1 eV and the PBE PAW datasets F and Ta. The runs have no spin, and no moments were tried. A periodic cell conducts perfectly by itself, so each one's conductivity, as a mean over directions, was summed with an added scattering rate η of 0.1 to 0.5 eV (a Lorentzian's half width), and fitted to 1/(ρ + aη) + cη. The result is the cells' mean ρ, and the extrapolation is our own. The atoms are at rest, so it leaves out phonons, as well as grain boundaries, surfaces, spin–orbit coupling and localisation beyond the cell.", "structures found by": "Three supercells of different shapes each had 200 Ta sites. In each, 6 F atoms were put at random, but at least 2.45 Å apart, on images of one place. That place is the lowest that the learned potential PET-MAD found for a lone one, by relaxing it from 3 holes and points between neighbours. Each cell was shaken and relaxed on PET-MAD, and PBEsol then relaxed its atoms and its cell. The disorder is frozen in, and wasn't annealed. We didn't calculate whether the crystal would hold so much, or would hold it in this form, so a real film may instead have other defects, clusters or a second phase.", "our tests": "We compared about 680 of our results with about 3 defects for each 100 sites, in PBEsol, with the dilute limit by another method and program, which they needn't match exactly. In hosts with ample carriers, about 530 defects with no spin gave a median of 0.99 times that limit, with four fifths between 0.78 and 1.22 times, and all between 0.3 and 2.5. Another 70 weak scatterers, whose limit is under 5 µΩ·cm, gave 0.8 to 2.3 times, and 34 that were run with spin 0.2 to 1.9. In semimetals and other hosts with few carriers, 46 gave 0.1 to 3.3 times. That leaves out the cases that we call unresolved and ten whose guests lay in another place, and no larger amount was compared. The functionals share these errors, so their spread is no bound on them.", "lab check": "This method narrowly passed its lab check on crystals. r²SCAN (or PBEsol, for three with moments) was off by a factor of 1.32 on average, where our limit for passing is 1.35, against the measured residual resistivities of 21 crystals with 2 to 26% of vacancies or solutes. It gave 0.6 to 1.3 times the measured value, but 3.5 times for one nitride whose perfect crystal is unstable. It put in the right order all ten pairs that differ only in amount, and whose measured values differ by over 20%. None had interstitials or exchanged atoms, and none was of NiAl, TiN, Ru, Mo, Rh or Ir.", "results": {"r²SCAN": {"the residual resistivity, in µΩ·cm": 16.9, "the same from each cell alone, µΩ·cm": [17.3, 17.6, 15.7], "the same from η of 0.2 to 0.6 eV, µΩ·cm": 17.5, "the same for the perfect crystal, which should give zero, µΩ·cm": 0.0, "states at the Fermi level, per eV and atom": 1.1, "the perfect crystal's states there": 1.2}, "PBEsol": {"the residual resistivity, in µΩ·cm": 16.9, "the same from each cell alone, µΩ·cm": [17.9, 17.9, 15.0], "the same from η of 0.2 to 0.6 eV, µΩ·cm": 17.5, "the same for the perfect crystal, which should give zero, µΩ·cm": 0.0, "states at the Fermi level, per eV and atom": 1.1, "the perfect crystal's states there": 1.3}, "LDA": {"the residual resistivity, in µΩ·cm": 17.0, "the same from each cell alone, µΩ·cm": [18.2, 18.0, 14.8], "the same from η of 0.2 to 0.6 eV, µΩ·cm": 17.6, "the same for the perfect crystal, which should give zero, µΩ·cm": 0.0, "states at the Fermi level, per eV and atom": 1.1, "the perfect crystal's states there": 1.3}}, "the methods' range, as % of their mean": 1, "the resistivity over the number of defects for each 100 of all the sites, µΩ·cm": {"r²SCAN": 5.6, "PBEsol": 5.6, "LDA": 5.7}, "each element's rough share of the states at the Fermi level within the atoms' spheres, in r²SCAN, %": {"Ta": 100, "F": 0}, "the relaxed cells, in PBEsol": {"density, g/cm³": 16.9, "the perfect crystal's density, g/cm³": 17.1, "swelling over the perfect crystal with as many sites, % by volume (unsure by 0.5 points or more)": 1.7, "a guest's mean number of host atoms within 1.25 times its distance from the second nearest": {"Ta": 5.4}, "the largest principal strain of any cell against the perfect crystal, at equal volumes, % (unsure by up to 2 points)": 0.3, "rms move of the atoms from their sites, Å": 0.12, "shortest and typical distance from an atom of the first element to the nearest of the second, Å": {"F–F": [2.27, 4.12], "F–Ta": [2.05, 2.06], "Ta–Ta": [2.59, 2.79]}}, "the first cell": {"vectors, Å": [[-3.309, -6.567, -13.159], [3.296, -13.13, 6.581], [-14.856, -1.651, 4.93]], "atoms, Å": [["F", -10.21, -8.18, 6.45], ["F", -8.26, -13.11, -6.63], ["F", -3.29, -16.43, 1.65], ["F", -11.74, -11.48, 3.22], ["F", -13.2, -18.07, -1.6], ["F", -6.61, -11.53, 5.06], ["Ta", -9.84, -19.74, -3.32], ["Ta", -8.21, -18.04, -4.94], ["Ta", -6.55, -16.39, -6.56], ["Ta", -6.58, -19.7, -3.29], ["Ta", -4.97, -18.08, -4.94], ["Ta", -3.33, -16.41, -6.57], ["Ta", -1.72, -14.74, -8.23], ["Ta", -1.7, -18.1, -4.91], ["Ta", -14.93, -14.76, -4.88], ["Ta", -13.24, -12.72, -6.57], ["Ta", -0.41, -16.43, -6.58], ["Ta", -13.21, -16.38, -3.32], ["Ta", -11.54, -14.8, -4.84], ["Ta", -10.32, -13.16, -6.57], ["Ta", -8.25, -11.44, -8.26], ["Ta", -6.6, -9.86, -9.87], ["Ta", -4.97, -8.23, -11.51], ["Ta", -13.21, -19.75, 0.06], ["Ta", -11.14, -18.06, -1.63], ["Ta", -9.83, -16.4, -3.31], ["Ta", -8.26, -14.81, -4.89], ["Ta", -6.19, -13.1, -6.58], ["Ta", -4.91, -11.44, -8.25], ["Ta", -3.31, -9.84, -9.87], ["Ta", -8.2, -18.05, -1.63], ["Ta", -6.6, -16.41, -3.3], ["Ta", -4.93, -14.77, -4.91], ["Ta", -3.28, -13.09, -6.58], ["Ta", -1.66, -11.45, -8.22], ["Ta", -4.99, -18.09, -1.69], ["Ta", -3.32, -16.42, -3.32], ["Ta", -1.67, -14.73, -4.91], ["Ta", 0.0, -16.41, -3.31], ["Ta", -16.55, -9.82, -6.58], ["Ta", -14.86, -8.19, -8.22], ["Ta", -14.93, -11.42, -4.91], ["Ta", -13.24, -9.78, -6.59], ["Ta", -11.51, -8.2, -8.22], ["Ta", -14.88, -14.77, -1.67], ["Ta", -13.24, -13.14, -3.32], ["Ta", -11.57, -11.39, -4.89], ["Ta", -9.89, -9.83, -6.58], ["Ta", -8.23, -8.23, -8.22], ["Ta", -6.61, -6.59, -9.88], ["Ta", -13.2, -16.38, 0.03], ["Ta", -11.54, -14.79, -1.67], ["Ta", -9.89, -13.12, -3.3], ["Ta", -8.24, -11.41, -4.89], ["Ta", -6.58, -9.83, -6.57], ["Ta", -4.96, -8.2, -8.22], ["Ta", -3.31, -6.56, -9.86], ["Ta", -11.53, -18.05, 1.65], ["Ta", -9.84, -16.38, 0.04], ["Ta", -8.22, -14.76, -1.66], ["Ta", -6.58, -13.11, -3.3], ["Ta", -4.89, -11.42, -4.9], ["Ta", -3.29, -9.81, -6.58], ["Ta", -1.67, -8.18, -8.21], ["Ta", -8.21, -18.06, 1.67], ["Ta", -6.58, -16.41, 0.0], ["Ta", -4.98, -14.73, -1.69], ["Ta", -3.29, -13.1, -3.29], ["Ta", -1.64, -11.46, -4.93], ["Ta", -3.31, -16.42, -0.41], ["Ta", -1.63, -14.75, -1.7], ["Ta", 0.0, -13.13, -3.3], ["Ta", 0.0, -16.42, -0.02], ["Ta", -14.87, -8.18, -4.91], ["Ta", -13.14, -6.59, -6.53], ["Ta", -14.87, -11.48, -1.68], ["Ta", -13.23, -9.8, -3.3], ["Ta", -11.54, -8.18, -4.93], ["Ta", -9.87, -6.57, -6.57], ["Ta", -13.25, -13.17, -0.08], ["Ta", -11.57, -11.49, -1.72], ["Ta", -9.88, -9.82, -3.3], ["Ta", -8.24, -8.2, -4.93], ["Ta", -6.59, -6.57, -6.58], ["Ta", -4.92, -4.96, -8.27], ["Ta", -13.21, -16.41, 3.27], ["Ta", -11.57, -14.78, 1.62], ["Ta", -9.87, -13.16, -0.07], ["Ta", -8.23, -11.48, -1.68], ["Ta", -6.6, -9.83, -3.28], ["Ta", -4.95, -8.18, -4.93], ["Ta", -3.29, -6.56, -6.57], ["Ta", -9.9, -16.42, 3.29], ["Ta", -8.22, -14.79, 1.64], ["Ta", -6.6, -13.12, 0.01], ["Ta", -4.95, -11.48, -1.64], ["Ta", -3.3, -9.83, -3.29], ["Ta", -1.65, -8.19, -4.94], ["Ta", -6.59, -16.42, 3.31], ["Ta", -5.0, -14.74, 1.64], ["Ta", -3.3, -13.12, -0.01], ["Ta", -1.64, -11.49, -1.65], ["Ta", -0.03, -9.84, -3.33], ["Ta", -1.6, -14.75, 1.63], ["Ta", -0.02, -13.15, -0.01], ["Ta", 1.62, -14.8, 1.63], ["Ta", -16.5, -6.56, -3.31], ["Ta", -14.86, -8.18, -1.65], ["Ta", -13.2, -6.54, -3.28], ["Ta", -13.25, -9.81, -0.08], ["Ta", -11.55, -8.18, -1.67], ["Ta", -9.9, -6.56, -3.28], ["Ta", -8.28, -4.98, -4.92], ["Ta", -13.29, -13.2, 3.28], ["Ta", -11.58, -11.5, 1.18], ["Ta", -9.88, -9.82, -0.07], ["Ta", -8.24, -8.2, -1.64], ["Ta", -6.59, -6.57, -3.27], ["Ta", -4.9, -4.98, -4.93], ["Ta", -11.59, -14.82, 4.93], ["Ta", -9.92, -13.25, 3.23], ["Ta", -8.27, -11.49, 1.63], ["Ta", -6.61, -9.86, 0.02], ["Ta", -4.96, -8.22, -1.64], ["Ta", -3.3, -6.58, -3.29], ["Ta", -1.67, -4.92, -4.94], ["Ta", -9.91, -16.45, 6.57], ["Ta", -8.26, -14.81, 4.93], ["Ta", -6.62, -13.2, 3.24], ["Ta", -4.96, -11.51, 1.65], ["Ta", -3.32, -9.86, 0.0], ["Ta", -1.66, -8.19, -1.65], ["Ta", -4.96, -14.76, 5.0], ["Ta", -3.26, -13.18, 3.27], ["Ta", -1.66, -11.51, 1.62], ["Ta", -0.04, -9.86, 0.0], ["Ta", -1.61, -14.78, 4.99], ["Ta", 0.0, -13.17, 3.28], ["Ta", 1.59, -11.55, 1.69], ["Ta", -14.86, -4.93, -1.65], ["Ta", -14.89, -8.19, 1.62], ["Ta", -13.21, -6.55, -0.02], ["Ta", -11.55, -4.92, -1.64], ["Ta", -13.31, -9.83, 3.25], ["Ta", -11.59, -8.2, 1.62], ["Ta", -9.91, -6.57, 0.01], ["Ta", -8.28, -4.97, -1.57], ["Ta", -6.59, -3.31, -2.87], ["Ta", -11.63, -11.57, 5.29], ["Ta", -9.94, -9.8, 3.24], ["Ta", -8.26, -8.21, 1.65], ["Ta", -6.6, -6.59, 0.03], ["Ta", -4.91, -4.98, -1.58], ["Ta", -3.3, -3.31, -3.28], ["Ta", -11.58, -14.85, 8.24], ["Ta", -9.93, -13.26, 6.67], ["Ta", -8.66, -11.58, 4.87], ["Ta", -6.62, -9.81, 3.22], ["Ta", -4.97, -8.22, 1.65], ["Ta", -3.31, -6.58, 0.01], ["Ta", -1.67, -4.93, -1.64], ["Ta", -8.25, -14.83, 8.24], ["Ta", -6.59, -13.21, 6.63], ["Ta", -4.56, -11.49, 4.92], ["Ta", -3.27, -9.83, 3.24], ["Ta", -1.67, -8.22, 1.63], ["Ta", -0.03, -6.56, -0.01], ["Ta", -3.25, -13.16, 6.62], ["Ta", -1.63, -11.51, 4.93], ["Ta", -0.04, -9.85, 3.28], ["Ta", 0.0, -13.17, 6.59], ["Ta", 1.56, -11.55, 4.93], ["Ta", -14.86, -4.95, 1.64], ["Ta", -13.26, -6.57, 3.26], ["Ta", -11.56, -4.94, 1.64], ["Ta", -9.91, -3.29, 0.03], ["Ta", -13.28, -9.86, 6.62], ["Ta", -11.7, -8.21, 4.85], ["Ta", -9.93, -6.56, 3.28], ["Ta", -8.26, -4.95, 1.68], ["Ta", -6.59, -3.31, 0.07], ["Ta", -11.61, -11.58, 8.32], ["Ta", -9.9, -10.19, 6.74], ["Ta", -8.29, -8.25, 4.86], ["Ta", -6.62, -6.59, 3.3], ["Ta", -4.95, -4.95, 1.7], ["Ta", -3.29, -3.31, 0.02], ["Ta", -1.64, -1.68, -1.64], ["Ta", -9.9, -13.23, 9.86], ["Ta", -8.21, -11.58, 8.29], ["Ta", -6.63, -9.83, 6.63], ["Ta", -4.96, -8.26, 4.88], ["Ta", -3.3, -6.57, 3.29], ["Ta", -1.66, -4.93, 1.64], ["Ta", -0.02, -3.29, 0.0], ["Ta", -1.61, -8.21, 4.89], ["Ta", 0.01, -6.55, 3.28], ["Ta", -13.22, -3.29, 3.29], ["Ta", -13.25, -6.54, 6.56], ["Ta", -11.62, -4.88, 4.9], ["Ta", -9.91, -3.28, 3.3], ["Ta", -8.24, -1.66, 1.67], ["Ta", -8.27, -4.85, 4.89], ["Ta", -6.59, -3.29, 3.29], ["Ta", -4.93, -1.65, 1.66], ["Ta", -3.33, -6.58, -13.14]]}, "run_times": ["relaxations with the learned potential PET-MAD, and not DFT, 5 runs (55 to 206 atoms): 32 to 937 s each on 4 vCPUs (AMD EPYC, Intel Xeon).", "PBEsol relaxation, in VASP, 8 runs (200 to 206 atoms): 633 to 8,956 s each on 32 vCPUs (AMD EPYC, Intel Xeon).", "r²SCAN single point with optical matrix elements, in VASP, 6 runs (200 to 206 atoms): 2,791 to 6,814 s each on 32 vCPUs (AMD EPYC, Intel Xeon).", "PBEsol single point with optical matrix elements, in VASP, 6 runs (200 to 206 atoms): 971 to 5,179 s each on 32 vCPUs (AMD EPYC).", "LDA single point with optical matrix elements, in VASP, 6 runs (200 to 206 atoms): 1,399 to 5,017 s each on 32 vCPUs (AMD EPYC, Intel Xeon)."]}